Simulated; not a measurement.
{"subject": "A step of wet etching: the Si–O bond of Si(OH)₂(O⁻)–OSiH₃, attacked in water by HF, with 3 further water molecules", "context": "The cluster is a free molecule that stands for one site of SiO₂ in an alkali, with no lattice to hold it. The etchant is met in dilute HF. Clusters and etchants are crossed systematically, so this needn't be a workable etch, and one step's rate isn't a film's etch rate.", "cluster_smiles": "[O-][Si:1](O)(O)[O:2][SiH3]", "etchant_smiles": "[FH:3]", "numbered_atoms": "1 is the centre, 2 leaves it, and 3 or an atom like it attacks. Protons on N, O, S and halogens are free to move, so the names are of the starting forms.", "total_charge": -1, "method": {"search": "A learned potential (OrbMol-v2), with a correction for the solvent that we fitted to DFT, searched at random for the complexes, intermediates and saddles, with protons passing directly or by way of the other molecules. It kept only paths on which the named etchant breaks the named bond, though a water may bind the centre too, and which leave the cluster's other bonds whole. So an attack by another of the molecules, on another bond or on a capping group may be faster. Most of that search ran on a quicker network that we taught to copy the potential, which then refined the lowest. All structures are closed shells, so no path by way of radicals, or of the solid's own electrons and holes, was searched.", "structures_and_vibrations": "B3LYP-D4 in PySCF, in a C-PCM continuum of water with SMD's radii (but at least 2 Å for metals), then converged the lowest candidates, followed each saddle downhill to both its ends by relaxations in short steps, and gave the vibrations, by differences of its forces. Its basis is def2-SVP on H to F, and def2-TZVP on heavier atoms without the main groups' f functions, with diffuse functions on N, chalcogens and halogens. Every structure, vibration and energy here is from DFT or beyond. ", "energies": "Final energies are single points by PySCF, in the def2-TZVPD basis with density fitting, in SMD's continuum of water at 25 °C, with SMD18's radii for Br and I and at least 2 Å for each metal. Elements past Kr have def2's scalar-relativistic core potentials, and there is no other relativity, no spin–orbit coupling and no counterpoise correction. The second continuum is C-PCM, with 1.2 times the van der Waals radii (1.32 Å for H, and at least 2.4 Å for metals) and no surface tensions. The values in a vacuum are on the same structures. There most ions with two or more negative charges don't bind their last electrons, which only the basis holds in. CCSD(T) is a composite estimate of its basis limit in a vacuum, with ωB97M-V's solvation energy added: Hartree–Fock in quadruple zeta, MP2's correlation extrapolated from triple and quadruple zeta (both by PySCF), and Psi4's DLPNO-CCSD(T) less its local MP2 in triple zeta, with its normal cut-offs, but for a tight one on pairs and looser ones on triples. The bases are jun-cc-pV(n+d)Z for H, B to F and Al to Cl, cc-pwCVnZ for the d block, and aug-cc-pwCVnZ less its highest diffuse shell for the heavier p block, with core potentials from Cu on. The d block's outer cores and the heavier p block's d shells are correlated, and other cores are frozen. On 14 small reactions of ours, the local approximation was 0.014 eV (0.6% of their mean size) from canonical CCSD(T) on average, and at most 0.04 eV (3%), and bound every complex a little too weakly.", "charges_and_bond_orders": "Charges, Wiberg's bond orders (both in intrinsic atomic orbitals) and frontier levels are ωB97M-V's in SMD. Atoms are numbered by their lines in that point's own structure, and angles are in degrees.", "free_energies": "A free energy adds to each method's energy the zero-point and thermal terms of a rigid rotor and harmonic oscillator, with Grimme's free-rotor entropy for soft modes, at 1 mol/L. Each state is the lowest arrangement that was found for it, with no symmetry number or entropy of conformers, so values are for one bond. Changes of conformer and of hydrogen bonds, the moves of protons away from an intermediate's centre or within the reactants' and products' complexes, and a metal's uptake of water are all taken to be fast.", "barriers_and_rates": "The barrier is the largest rise in free energy along the path, from the separate reactants, their complex, or any intermediate that is reached before that rise's top. B3LYP-D4, with estimated thermal terms, judges which minima off the path are so reached. But where such a minimum seemed deep enough to raise the barrier, and its way in lay within about 30 kJ/mol of that top, ωB97M-V at 25 °C settles it for all methods. Every method's barrier is along the path that is lowest by ωB97M-V, which needn't be its own lowest. Rates are Eyring's, with no tunnelling or recrossing. The continuum is that of pure water at 25 °C at every temperature, which is a rough stand-in for a hot or concentrated bath, and its own entropy is counted in the energy. Bringing molecules together costs a gas's entropy here, so a barrier from the separate reactants probably grows too fast with temperature, by roughly 15 kJ/mol in 100 K, and these rates give no reliable activation energy."}, "known_errors": "These calculations missed their check against measurements, in every method. On 31 measured rates of molecules in water, ωB97M-V's barriers are 13 kJ/mol (17%) off on average, which is over a hundredfold in rate. It orders 49 of 53 clearly different pairs of molecules' rates rightly, but its differences are about as far off as the measured ones are large. Against 19 etch rates of Si, Ge and their compounds, each taken as one site's barrier, it's 27 kJ/mol (30%) off, and orders only 16 of 21 clear pairs rightly, so it doesn't predict selectivities. Its 22 activation energies are 30 kJ/mol (51%) too low on average. No molecule tested an oxidation, fluoride's attack on Si, or any bond of Si or Ge but Si–O, and nothing tested HfO₂, ZrO₂, a low-k film or any III–V compound but AlN. For Si–O bonds, ωB97M-V's barriers are 13 kJ/mol (19%) too high on average for four methylsiloxanes with H₃O⁺ and OH⁻, but 30 (30%) too low against six etch rates of silica. In our own tests, three new searches in place of the one, with an earlier and less thorough way of following them up, moved 102 barriers by 4 kJ/mol (6%) on average, 13 of them by over 10, and by at most 26. Converging and vibrating the structures again in a triple-zeta basis on every atom moved 21 smaller cases' barriers by 1.2 kJ/mol (1.4%) on average, and by at most 4. The forces leave out the grid's response. Adding it, on a finer grid, moved 34 structures' free energies by 0.3 kJ/mol on average (0.4% of a typical barrier), and by at most 3.", "separate_reactants": {"about": "The zero of every level is the cluster alone at 1 mol/L, and the etchant together with its waters at 1 mol/L, each in the continuum.", "cluster": {"centre": "Si2", "centre's_charge": 1.86, "centre's_neighbours": [{"atoms": "Si2–O5", "group": "O(Si), which leaves", "length_ang": 1.664, "bond_order": 0.64, "charge": -1.04, "hydrogen_bonds_accepted": 0}, {"atoms": "Si2–O1", "group": "O", "length_ang": 1.567, "bond_order": 1.1, "charge": -1.23, "hydrogen_bonds_accepted": 0, "angle_from_the_leaving_atom": 115}, {"atoms": "Si2–O3", "group": "OH", "length_ang": 1.674, "bond_order": 0.67, "charge": -0.94, "hydrogen_bonds_accepted": 0, "angle_from_the_leaving_atom": 100}, {"atoms": "Si2–O4", "group": "OH", "length_ang": 1.671, "bond_order": 0.67, "charge": -0.94, "hydrogen_bonds_accepted": 0, "angle_from_the_leaving_atom": 106}], "highest_filled_eV": -9.71, "lowest_empty_eV": 0.782}, "etchant_with_its_waters": {"molecules": "HF + 3 H₂O", "highest_filled_eV": -11.694}}, "mechanism": "associative: the centre takes a new group, and the bond breaks afterwards", "lowest_path_found": [{"point": "the reactants' complex", "molecules": "Si₂H₆O₄ + F⁻ + 3 H₂O", "free_energy_at_25_C_kJ_per_mol": {"ωB97M-V": -45.9, "PBE0-D3(BJ)": -49.6, "r²SCAN-D4": -53.0, "LC-ωPBE-D3(BJ)": -45.4, "CCSD(T)": -42.9, "ωB97M-V in C-PCM": -66.1}, "energy_without_thermal_terms_by_ωB97M-V_kJ_per_mol": -108.1, "centre": "Si2", "centre's_charge": 1.93, "centre's_neighbours": [{"atoms": "Si2–O5", "group": "O(Si), which leaves", "length_ang": 1.626, "bond_order": 0.72, "charge": -1.02, "hydrogen_bonds_accepted": 0}, {"atoms": "Si2–O1", "group": "OH", "length_ang": 1.63, "bond_order": 0.77, "charge": -0.96, "hydrogen_bonds_accepted": 0, "angle_from_the_leaving_atom": 107}, {"atoms": "Si2–O3", "group": "OH", "length_ang": 1.639, "bond_order": 0.75, "charge": -0.95, "hydrogen_bonds_accepted": 0, "angle_from_the_leaving_atom": 107}, {"atoms": "Si2–O4", "group": "OH", "length_ang": 1.641, "bond_order": 0.74, "charge": -0.95, "hydrogen_bonds_accepted": 0, "angle_from_the_leaving_atom": 108}]}, {"point": "saddle 1", "what": "Between the two ends of its descents, Si2–F7 forms.", "unstable_mode_per_cm": "146i", "that_mode_mostly_changes": ["Si2–F7"], "free_energy_at_25_C_kJ_per_mol": {"ωB97M-V": -28.1, "PBE0-D3(BJ)": -19.6, "r²SCAN-D4": -29.3, "LC-ωPBE-D3(BJ)": -22.0, "CCSD(T)": -23.2, "ωB97M-V in C-PCM": -40.7}, "energy_without_thermal_terms_by_ωB97M-V_kJ_per_mol": -89.4, "centre": "Si2", "centre's_charge": 1.9, "centre's_neighbours": [{"atoms": "Si2–O5", "group": "O(Si), which leaves", "length_ang": 1.676, "bond_order": 0.62, "charge": -1.04, "hydrogen_bonds_accepted": 0}, {"atoms": "Si2–O1", "group": "OH", "length_ang": 1.646, "bond_order": 0.74, "charge": -0.93, "hydrogen_bonds_accepted": 0, "angle_from_the_leaving_atom": 98}, {"atoms": "Si2–O3", "group": "OH", "length_ang": 1.659, "bond_order": 0.72, "charge": -0.92, "hydrogen_bonds_accepted": 0, "angle_from_the_leaving_atom": 97}, {"atoms": "Si2–O4", "group": "OH", "length_ang": 1.66, "bond_order": 0.72, "charge": -0.92, "hydrogen_bonds_accepted": 0, "angle_from_the_leaving_atom": 97}, {"atoms": "Si2–F7", "group": "F", "length_ang": 2.169, "bond_order": 0.23, "charge": -0.66, "hydrogen_bonds_accepted": 2, "angle_from_the_leaving_atom": 177}]}, {"point": "intermediate 1", "what": "an adduct", "molecules": "Si₂H₆O₄F⁻ + 3 H₂O", "free_energy_at_25_C_kJ_per_mol": {"ωB97M-V": -37.2, "PBE0-D3(BJ)": -31.1, "r²SCAN-D4": -36.7, "LC-ωPBE-D3(BJ)": -33.5, "CCSD(T)": -36.8, "ωB97M-V in C-PCM": -54.2}, "energy_without_thermal_terms_by_ωB97M-V_kJ_per_mol": -104.3, "centre": "Si2", "centre's_charge": 1.9, "centre's_neighbours": [{"atoms": "Si2–O5", "group": "O(Si), which leaves", "length_ang": 1.74, "bond_order": 0.54, "charge": -1.02, "hydrogen_bonds_accepted": 1}, {"atoms": "Si2–O1", "group": "OH", "length_ang": 1.688, "bond_order": 0.67, "charge": -0.89, "hydrogen_bonds_accepted": 1, "angle_from_the_leaving_atom": 91}, {"atoms": "Si2–O3", "group": "OH", "length_ang": 1.691, "bond_order": 0.67, "charge": -0.89, "hydrogen_bonds_accepted": 1, "angle_from_the_leaving_atom": 91}, {"atoms": "Si2–O4", "group": "OH", "length_ang": 1.681, "bond_order": 0.69, "charge": -0.91, "hydrogen_bonds_accepted": 0, "angle_from_the_leaving_atom": 91}, {"atoms": "Si2–F7", "group": "F", "length_ang": 1.765, "bond_order": 0.46, "charge": -0.67, "hydrogen_bonds_accepted": 0, "angle_from_the_leaving_atom": 180}]}, {"point": "saddle 2", "what": "Between the two ends of its descents, Si2–O5 breaks.", "unstable_mode_per_cm": "124i", "that_mode_mostly_changes": ["Si2–O5"], "free_energy_at_25_C_kJ_per_mol": {"ωB97M-V": -2.1, "PBE0-D3(BJ)": -0.3, "r²SCAN-D4": -8.5, "LC-ωPBE-D3(BJ)": 3.0, "CCSD(T)": -0.4, "ωB97M-V in C-PCM": -17.7}, "energy_without_thermal_terms_by_ωB97M-V_kJ_per_mol": -65.7, "centre": "Si2", "centre's_charge": 1.94, "centre's_neighbours": [{"atoms": "Si2–O5", "group": "O(Si), which leaves", "length_ang": 2.348, "bond_order": 0.21, "charge": -1.04, "hydrogen_bonds_accepted": 2}, {"atoms": "Si2–O1", "group": "OH", "length_ang": 1.634, "bond_order": 0.77, "charge": -0.93, "hydrogen_bonds_accepted": 0, "angle_from_the_leaving_atom": 85}, {"atoms": "Si2–O3", "group": "OH", "length_ang": 1.648, "bond_order": 0.73, "charge": -0.91, "hydrogen_bonds_accepted": 0, "angle_from_the_leaving_atom": 85}, {"atoms": "Si2–O4", "group": "OH", "length_ang": 1.649, "bond_order": 0.73, "charge": -0.91, "hydrogen_bonds_accepted": 0, "angle_from_the_leaving_atom": 81}, {"atoms": "Si2–F7", "group": "F", "length_ang": 1.646, "bond_order": 0.55, "charge": -0.63, "hydrogen_bonds_accepted": 0, "angle_from_the_leaving_atom": 176}]}, {"point": "the products' complex", "molecules": "SiH₃O₃F + SiH₃O⁻ + 3 H₂O", "free_energy_at_25_C_kJ_per_mol": {"ωB97M-V": -33.8, "PBE0-D3(BJ)": -43.1, "r²SCAN-D4": -48.5, "LC-ωPBE-D3(BJ)": -33.0, "CCSD(T)": -34.6, "ωB97M-V in C-PCM": -54.6}, "energy_without_thermal_terms_by_ωB97M-V_kJ_per_mol": -87.2, "centre": "Si2", "centre's_charge": 1.98, "centre's_neighbours": [{"atoms": "Si2–O5", "group": "O(Si), which leaves", "length_ang": 3.597, "bond_order": 0, "charge": -1.02, "hydrogen_bonds_accepted": 3}, {"atoms": "Si2–O1", "group": "OH", "length_ang": 1.614, "bond_order": 0.81, "charge": -0.97, "hydrogen_bonds_accepted": 0}, {"atoms": "Si2–O3", "group": "OH", "length_ang": 1.626, "bond_order": 0.77, "charge": -0.95, "hydrogen_bonds_accepted": 0}, {"atoms": "Si2–O4", "group": "OH", "length_ang": 1.625, "bond_order": 0.78, "charge": -0.95, "hydrogen_bonds_accepted": 0}, {"atoms": "Si2–F7", "group": "F", "length_ang": 1.619, "bond_order": 0.6, "charge": -0.6, "hydrogen_bonds_accepted": 0}], "imaginary_modes_counted_as_real_per_cm": ["8i"]}], "barrier": {"at_25_C_kJ_per_mol": {"ωB97M-V": 43.7, "PBE0-D3(BJ)": 49.3, "r²SCAN-D4": 44.5, "LC-ωPBE-D3(BJ)": 48.4, "CCSD(T)": 42.5, "ωB97M-V in C-PCM": 48.4}, "range_over_the_methods_kJ_per_mol": 6.8, "that_range_as_percent_of_ωB97M-V's_barrier": 16, "by_ωB97M-V_it_runs": "from the reactants' complex to saddle 2", "its_parts_by_ωB97M-V_kJ_per_mol": {"energy_in_a_vacuum": 36.4, "the_continuum": 6.0, "zero_point_energy": -0.8, "thermal_enthalpy": -0.9, "minus_T_times_entropy": 3.1}, "the_same_rise_by_the_structures'_B3LYP-D4_kJ_per_mol": 67.2}, "rates": [{"celsius": 25, "barrier_by_ωB97M-V_kJ_per_mol": 43.7, "log10_of_the_rate_per_second_with_1_mol_per_L_of_etchant": {"ωB97M-V": 5.1, "PBE0-D3(BJ)": 4.2, "r²SCAN-D4": 5.0, "LC-ωPBE-D3(BJ)": 4.3, "CCSD(T)": 5.4, "ωB97M-V in C-PCM": 4.3}, "log10_of_the_dilute_rate_constant_from_the_separate_reactants_by_ωB97M-V_L_per_mol_s": "so high that the reactants' meeting would limit it"}, {"celsius": 80, "barrier_by_ωB97M-V_kJ_per_mol": 44.0, "log10_of_the_rate_per_second_with_1_mol_per_L_of_etchant": {"ωB97M-V": 6.4, "PBE0-D3(BJ)": 5.5, "r²SCAN-D4": 6.2, "LC-ωPBE-D3(BJ)": 5.7, "CCSD(T)": 6.5, "ωB97M-V in C-PCM": 5.7}}], "net_reaction": {"about": "That bond's reaction with the neutral reagent, between separate molecules in the continuum with no explicit water, each at 1 mol/L but for water, which is pure. Against eight measured equilibria, ωB97M-V's net reactions are 28 kJ/mol (109%) too favourable for the four in which HF replaces a borate's OH, and 6 (47%) off on average for the rest. Against the NBS tables (Wagman et al., J. Phys. Chem. Ref. Data 11, Suppl. 2, 1982), ωB97M-V in SMD hydrates a lone HF 14 kJ/mol (43%) too weakly, and a water 4 kJ/mol (16%) too strongly, which by itself makes the side with HF too high.", "smiles": "F + [O-][Si](O)(O)O[SiH3] >> O[SiH3] + [O-][Si](O)(O)F", "free_energy_at_25_C_kJ_per_mol": {"ωB97M-V": -42.9, "PBE0-D3(BJ)": -41.9, "r²SCAN-D4": -44.6, "LC-ωPBE-D3(BJ)": -41.3, "CCSD(T)": -41.4, "ωB97M-V in C-PCM": -41.9}, "energy_without_thermal_terms_by_ωB97M-V_kJ_per_mol": -35.1}, "starts_in_the_search": 10358, "series": ["Si(OH)₂–OSiH₃, with OH or O⁻ on the centre, in which what changes is the number of O⁻ groups on the centre", "Si(OH)₂(O⁻)–OSiH₃ with each etchant"], "structures_ang": {"the separate cluster": ["O 0.897 0.891 -1.695", "Si 0.567 0.892 -0.163", "O -0.487 2.078 0.370", "O 1.960 1.037 0.749", "O -0.204 -0.472 0.395", "Si -0.911 -1.812 -0.233", "H -0.258 2.983 0.115", "H 1.840 1.101 1.708", "H -2.080 -1.452 -1.077", "H 0.048 -2.587 -1.061", "H -1.371 -2.659 0.894"], "the reactants' complex": ["O 0.427 1.656 0.289", "Si -0.311 0.797 -0.883", "O -1.481 -0.190 -0.296", "O 0.778 -0.047 -1.774", "O -1.043 1.856 -1.875", "Si -2.436 2.223 -2.671", "F 2.065 0.331 1.727", "O 0.306 -0.764 3.289", "O 2.127 -1.596 0.022", "O -0.420 -2.261 1.089", "H -1.169 -0.982 0.221", "H 1.356 -0.663 -1.258", "H -3.530 2.464 -1.701", "H -2.194 3.450 -3.464", "H -2.818 1.111 -3.575", "H -0.236 -1.818 1.954", "H 0.764 -1.242 3.997", "H 2.998 -1.997 -0.109", "H 2.236 -0.887 0.721", "H 1.087 1.171 0.877", "H 0.463 -2.285 0.665", "H 1.028 -0.326 2.755"], "saddle 1": ["O 0.383 0.936 -0.216", "Si -1.169 0.394 -0.306", "O -2.082 0.361 1.079", "O -1.570 -0.659 -1.525", "O -1.858 1.765 -0.977", "Si -1.357 3.198 -1.578", "F -0.394 -1.437 0.563", "O 0.944 -1.159 2.814", "O 1.606 -2.579 -0.723", "O 2.677 -0.402 0.730", "H -1.886 -0.413 1.627", "H -1.313 -1.571 -1.324", "H -0.385 3.018 -2.689", "H -2.544 3.918 -2.101", "H -0.719 4.039 -0.531", "H 2.265 -0.661 1.584", "H 1.088 -2.029 3.214", "H 1.506 -2.376 -1.665", "H 0.796 -2.201 -0.293", "H 1.109 0.376 0.136", "H 2.531 -1.190 0.163", "H 0.375 -1.327 2.019"], "intermediate 1": ["O -0.720 -1.686 0.215", "Si -1.331 -0.255 -0.441", "O -1.436 1.121 0.535", "O -1.902 -0.231 -2.022", "O 0.256 0.216 -0.978", "Si 0.973 0.076 -2.443", "F -2.940 -0.723 0.113", "O 1.796 -1.932 1.365", "O 0.216 1.944 2.577", "O 2.174 0.835 0.923", "H -2.296 1.180 0.977", "H -2.829 -0.495 -2.103", "H 0.461 1.069 -3.424", "H 0.817 -1.283 -3.023", "H 2.424 0.333 -2.250", "H -1.398 -2.220 0.652", "H 1.643 1.262 1.631", "H 0.901 -1.905 0.955", "H -0.394 1.636 1.862", "H 0.004 1.388 3.342", "H 2.080 -0.994 1.314", "H 1.499 0.664 0.224"], "saddle 2": ["O 1.367 1.671 0.554", "Si -0.048 2.257 -0.016", "O -0.170 2.534 -1.636", "O -1.419 2.047 0.875", "O -0.505 0.027 -0.592", "Si -1.563 -0.587 -1.655", "F 0.172 3.830 0.415", "O -0.551 -1.260 1.775", "O 2.044 -0.758 -0.551", "O 1.940 -2.369 1.755", "H -0.235 1.752 -2.203", "H -1.779 1.150 0.815", "H -1.453 0.096 -2.983", "H -1.335 -2.042 -1.893", "H -2.981 -0.430 -1.214", "H 1.015 -2.025 1.851", "H -0.671 -0.575 2.450", "H 2.109 -1.392 0.198", "H 1.067 -0.635 -0.686", "H 1.688 0.797 0.228", "H 1.841 -3.321 1.605", "H -0.534 -0.767 0.906"], "the products' complex": ["O -1.458 1.103 0.193", "Si -0.362 2.242 0.516", "O 0.176 3.058 -0.783", "O 0.881 1.698 1.410", "O -0.707 -1.323 0.193", "Si -1.682 -2.593 -0.037", "F -1.131 3.392 1.356", "O 0.671 -0.784 2.356", "O 1.446 -0.907 -1.269", "O 1.327 1.455 -2.584", "H 0.634 2.514 -1.484", "H 0.811 0.799 1.842", "H -1.738 -3.488 1.159", "H -3.089 -2.180 -0.327", "H -1.241 -3.444 -1.184", "H 2.240 1.703 -2.795", "H 0.102 -0.865 3.136", "H 0.623 -1.086 -0.718", "H 2.173 -0.887 -0.630", "H -1.184 0.109 0.183", "H 1.397 0.581 -2.113", "H 0.110 -1.096 1.580"]}, "run_times": ["search by a learned potential (OrbMol-v2) plus a model of solvation, 3 runs (11 to 22 atoms): 87 to 1,504 s each on 16 vCPUs (AMD EPYC).", "convergence of saddles, with the descents to their ends, by B3LYP-D4 in C-PCM water, in PySCF, 2 runs (22 atoms): 509 to 860 s each on 8 vCPUs (AMD EPYC).", "relaxation of the lowest candidates by B3LYP-D4 in C-PCM water, in PySCF, 3 runs (22 atoms): 279 to 354 s each on 8 vCPUs (AMD EPYC, Intel Xeon).", "vibrations by B3LYP-D4 in C-PCM water, in PySCF, 5 runs (22 atoms): 367 to 558 s each on 16 vCPUs (AMD EPYC, Intel Xeon).", "relaxation of the lowest candidates by B3LYP-D4 in C-PCM water, in PySCF, 5 runs (2 to 11 atoms): 12 to 196 s each on 4 vCPUs (AMD EPYC, Intel Xeon).", "vibrations by B3LYP-D4 in C-PCM water, in PySCF, 5 runs (2 to 11 atoms): 7 to 204 s each on 4 vCPUs (AMD EPYC).", "search by a learned potential (OrbMol-v2) plus a model of solvation, 3 runs (2 to 7 atoms): 11 to 127 s each on 4 vCPUs (AMD EPYC).", "def2-TZVPD single points in PySCF, in four functionals in SMD water, and in ωB97M-V also in C-PCM and a vacuum, 10 runs (2 to 22 atoms): 11 to 526 s each on 4 vCPUs (AMD EPYC, Intel Xeon)."]}